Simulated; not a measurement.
{"material": "amorphous Si₅₂Al₂₅Zr₂₃ oxide", "nominal_atomic_percent": {"Al": 8.7, "O": 65.22, "Si": 18.09, "Zr": 8.0}, "how_its_cells_were_made": "The learned potential PET-MAD-S 1.6 cooled 6 melts of about 100 atoms (starting temperature 3600 to 4300 K) at 80 to 95 K/ps, with its pressure corrected to DFT's, to 45% of their starting temperature, and then to 300 K in a few ps. VASP, in r²SCAN+rVV10 without spin, then relaxed each glass's atoms and volume at 0 K. Springs kept the hot anions from pairing. So fast a quench leaves more disorder than a real glass has, and the composition may really crystallise or unmix.", "cells": 6, "density": {"method": "The volume that VASP's r²SCAN+rVV10 gave after the learned potential's quench.", "known_error": "It was 4% from the measured density (root mean square) in 45 oxide glasses and dense films.", "g_per_cm3": 3.09}, "thermal_conductivity": {"method": "Calculated by the harmonic theory of Allen and Feldman, in r²SCAN+rVV10 without spin, by our plane-wave PAW DFT code. That relaxed each cell's atoms again at its volume, to 0.003 eV/Å, and found its force constants by perturbation theory, at 500 eV and Γ. They were interpolated to 4×4×4 wavevectors, with the long-ranged forces of the Born charges. A mode's diffusivity sums its couplings to the others by the heat flux, and we gave that sum's delta function a Gaussian's standard deviation of 1.4 meV, which is four spacings of the lower half of the modes. The modes have Bose–Einstein statistics, and the structure is frozen at every temperature. Anharmonicity, the long free paths of sound waves, any electrons' heat and a film's interfaces are left out.", "known_error": "It usually reads low, and it failed its check on films. For about 55 bulk oxide glasses at room temperature, it gave a median 0.8 of the measured value, and 0.65 to 1.1 for eight in ten. About a quarter of those were measured as diffusivities, which we multiplied by our own heat capacities. For 19 oxide and nitride films the median was 0.8 too, but that range was 0.5 to 1.6, and it predicted the changes between one laboratory's films no better than assuming none. In–Zn and In–Ga–Zn oxides read 0.45 to 0.75, and no oxide of Hf or Zr could be checked. Other temperatures are nearly unchecked, and the cold values can be much lower still, as Si₃N₄'s was at 100 K.", "numerical_tests": "In tests on three to fourteen oxide cells each, other k-points, a higher cutoff or HSE06 moved the value at 300 K by under 2%. Twice the atoms moved Al₂O₃'s by 2%, and SiO₂'s by −1 ± 8%. VASP's force constants, with our own sum, agreed within 3% in two cells.", "cautions": ["Some of these results are doubtful; see the notes after them."], "at_300_k_w_per_m_k": 0.835, "its_standard_error_over_the_cells": 0.02, "by_cell_at_300_k_w_per_m_k": {"1": 0.852, "2": 0.793, "3": 0.832, "4": 0.754, "5": 0.873, "6": 0.904}, "thermal_diffusivity_at_300_k_mm2_per_s": 0.426, "by_temperature_w_per_m_k": {"100 K": 0.423, "150 K": 0.584, "200 K": 0.695, "250 K": 0.775, "300 K": 0.835, "400 K": 0.916, "500 K": 0.966, "600 K": 0.999}, "notes_on_the_results": {"cautions": ["In cells 1 and 6, some interpolated modes away from Γ are imaginary, and are left out."]}}, "minimum_thermal_conductivity": {"method": "Cahill and Pohl's formula, for comparison, with the speeds of sound from Voigt's averages of VASP's r²SCAN+rVV10 elastic constants. For those a learned potential proposed how the ions follow a strain.", "known_error": "For about 75 oxides and nitrides, the value at 300 K was a median 1.0 times the measured one, and 0.7 to 1.6 for eight in ten. Such cells' Young's moduli average about a fifth under the measured ones, so the speeds are probably a tenth low.", "longitudinal_and_transverse_speeds_km_per_s": [5.8, 3.25], "at_300_k_w_per_m_k": 1.0, "at_high_temperature_w_per_m_k": 1.2}, "thermodynamics": {"method": "Our harmonic sums over the same r²SCAN+rVV10 modes of our DFT code, at constant volume.", "known_error": "They weren't checked against measurements. They leave out anharmonicity, expansion, the glass transition and the configurational entropy.", "heat_capacity_j_per_g_k": {"100 K": 0.233, "150 K": 0.365, "200 K": 0.474, "250 K": 0.563, "300 K": 0.635, "400 K": 0.741, "500 K": 0.809, "600 K": 0.855}, "vibrational_entropy_at_300_k_j_per_k_and_mole_of_atoms": 15.4, "zero_point_energy_mev_per_atom": 92.7}, "vibrations": {"method": "Our sums over the same harmonic r²SCAN+rVV10 modes and Allen–Feldman diffusivities of our DFT code, with the cells pooled. A participation ratio is 1 where all atoms share a mode's energy equally.", "known_error": "They weren't checked against measurements. In four cells of various glasses, VASP's wavenumbers agreed within about 5 cm⁻¹ (root mean square). So small a cell describes the lowest band poorly, and overstates a localised mode's participation ratio.", "columns": ["per cent of the modes", "their mean diffusivity in mm²/s", "per cent of the conductivity at 300 K", "their mean participation ratio at Γ", "per cent of the infrared intensity at Γ, by the Born charges of every cell"], "by_wavenumber_per_cm": {"0 to 100": [6.0, 0.843, 18.3, 0.35, 0.4], "100 to 200": [13.5, 0.6, 28.4, 0.42, 1.8], "200 to 300": [14.4, 0.452, 21.1, 0.45, 4.2], "300 to 400": [13.2, 0.344, 13.3, 0.45, 7.6], "400 to 500": [11.2, 0.281, 8.0, 0.41, 9.9], "500 to 600": [8.3, 0.239, 4.2, 0.33, 7.5], "600 to 700": [6.1, 0.197, 2.1, 0.24, 6.1], "700 to 800": [6.6, 0.195, 1.8, 0.22, 9.9], "800 to 900": [4.8, 0.153, 0.8, 0.14, 12.8], "900 to 1000": [5.7, 0.176, 0.8, 0.14, 14.8], "1000 to 1100": [5.8, 0.199, 0.7, 0.14, 14.9], "1100 to 1200": [4.0, 0.254, 0.5, 0.1, 9.0], "1200 to 1300": [0.5, 0.081, 0.0, 0.03, 1.0]}}, "dielectric_response": {"method": "Perturbation theory in r²SCAN+rVV10 by our DFT code, on a shifted 2×2×2 mesh, with the ions' part from the harmonic modes at Γ. One soft mode can dominate that part in a cell, so these are medians over every cell.", "known_error": "These weren't themselves checked against measurements. In 356 oxide cells both constants were a median 2% above those of a method in VASP, whose static constant erred by about 25% against measured oxides. That one was 1.6 to 1.8 times too high for five of nine films with much La or Zr, and only 0.4 to 0.6 of the four highest measured constants, those of Nb₂O₅, SrTa₂O₆, LaLuO₃ and a bismuth borate.", "electronic_dielectric_constant": 2.74, "static_dielectric_constant": 7.6, "mean_born_charges_e": {"Al": 2.79, "O": -1.84, "Si": 3.33, "Zr": 4.42}}, "run_times": ["r²SCAN+rVV10 relaxation, perturbation theory with a field and Allen–Feldman sums in our DFT code, 6 runs (98 to 103 atoms): 389 to 497 s each on 16 vCPUs (AMD EPYC)."]}